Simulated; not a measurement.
{"formula": "Fe4ZnAl", "space_group": "Cmcm", "property": "magnetic ground state among collinear orders", "method": {"name": "r²SCAN", "program": "dft", "known_error": "On metals of V to Ni other than oxides and halides in our tests, it told rightly whether a magnet has a net moment or is an antiferromagnet in 82 of 96, made strong magnets' net moments 14% too large on average, and gave moments to 13 of 22 that have no magnetic order. Its competing phases and elements may have used any of our builds. Put on one zero, their energies agreed within 0.13 meV per atom in nine of ten, but about one magnetic run in fifty ended in another state."}, "notes": ["The moments are spins alone, and a site's is that within a sphere whose radius is about 0.4 of its atom's shortest bond.", "A label such as Fe1 counts that element's sites, in the structure's order.", "Moments that are too large can reverse the polarisation's sign, as they do in iron.", "r²SCAN puts the magnetic metals Cr, Fe and Co too low in energy beside many of their compounds, so one that has been made can seem unstable, most of all where that element is among its competing phases.", "In our tests r²SCAN made most magnetic metals' net moments too large, a few by over half. A weak moment can be several times too large, and even a large one may not be real."], "caution": "Some of these results are doubtful; see the notes after them.", "structure": {"cell": {"a": 4.109, "b": 12.249, "c": 5.879}, "sites": [["Fe", "4c", 0, 0.174, 0.25], ["Fe", "4c", 0, 0.5014, 0.25], ["Fe", "8f", 0, 0.3397, -0.0001], ["Zn", "4a", 0, 0, 0], ["Al", "4c", 0, 0.825, 0.25]], "relaxed_in": "r²SCAN", "starting_structure": "a calculated one from the Alexandria database"}, "values": {"magnetic_order": "ferromagnetic", "kind_of_order_is_decided_in_this_method": true, "net_moment_μB_per_formula_unit": 10.07, "magnetisation_T": 1.59, "site_moments_μB": {"Fe1": 2.76, "Fe2": 2.75, "Fe3": 2.61, "Zn": -0.07, "Al": -0.09}, "spin_polarisation_at_fermi_level_percent": -20, "list_of_orders": [{"order": "parallel spins", "energy_meV_per_magnetic_atom": 0}, {"order": "spins opposed in none of the Fe2–Fe3 pairs at 2.44 Å, all at 2.46 Å, none of the Fe1–Fe3 pairs at 2.51 Å and none at 2.53 Å", "energy_meV_per_magnetic_atom": 110}, {"order": "spins opposed in none of the Fe2–Fe3 pairs at 2.44 Å, none at 2.46 Å, all of the Fe1–Fe3 pairs at 2.51 Å and none at 2.53 Å", "energy_meV_per_magnetic_atom": 112}, {"order": "spins opposed in all of the Fe2–Fe3 pairs at 2.44 Å, none at 2.46 Å, none of the Fe1–Fe3 pairs at 2.51 Å and none at 2.53 Å", "energy_meV_per_magnetic_atom": 141}]}, "ground_state": {"method": "r²SCAN", "program": "dft", "energy_above_hull_meV_per_atom": 36}, "notes_on_the_results": {"notes": ["By their coarse meshes of k-points, the list's energies can be several meV off.", "The polarisation is averaged over about 0.1 eV, and is negative since it favours the minority spin.", "This is the lowest state found from 27 collinear starts. The list's distances and energies, per Fe, are from rougher runs with fewer k-points, on the structure relaxed from parallel spins. With the two compared states relaxed and with the full k-points, the best other state (spins opposed in none of the Fe2–Fe3 pairs at 2.44 Å, none at 2.46 Å, none of Fe1–Fe3 at 2.51 Å and half at 2.53 Å) lies 102 meV per Fe higher. The list leaves out further states, from +113 up."]}}